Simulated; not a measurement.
{"formula": "Zr3Ti2Rh3", "space_group": "Immm", "property": "orbital make-up of the electronic states", "method": {"name": "r²SCAN, with Löwdin's projections of the states", "program": "our DFT code", "known_error": "In our tests on 61 crystals, our DFT code and VASP agreed within 0.05 eV on a centre and 1 point on a share nine times in ten, but another choice of orbitals often changes a share by 10 to 60% of itself, and typically moves a centre by 0.1 eV, or by 0.3 for an early metal's d and 0.7 for a metal's p."}, "notes": ["Our DFT code projects the states on free atoms' orbitals, made orthogonal by Löwdin's method, and our own script averages over energy, so counts and shares are approximate.", "A shell's centre is the mean energy of the middle 80% of its filled states, over all its element's atoms, and its marks are the means around their 10% and 90% points. Its count includes its share of the bonds, so a formally empty shell has one too.", "Energies are from the Fermi level, and states are counted down to −12 eV, or −17 for Zr 4d and Ti 3d. A shell may have gaps between its marks, so its centre is a mean and needn't be a level. Weight in a distant band can pull a mark far out, and the centre too.", "Densities of states are of both spins, and are converged to about 5%, except beside narrow peaks and in dips. Those at the Fermi level are averaged over about 0.1 eV, so beside a steep edge they take in its tail.", "The rest of the states lies in shells that aren't named, such as most elements' outer s, or in no orbital, as between the atoms. Most metals' empty p shells aren't projected on, so their neighbours' counts and shares take in part of that weight.", "The remaining notes are on the crystal's structure and ground state.", "r²SCAN can give a metal moments that are too large, or that the real one lacks, and can choose the wrong order."], "caution": "The crystal's structure or ground state is in some doubt; see the notes after the results.", "values": {"filled_shells": {"Zr 4d": {"electrons_per_atom": 3.0, "centre_eV": -2.8, "lower_mark_eV": -4.7, "upper_mark_eV": -0.6}, "Ti 3d": {"electrons_per_atom": 2.9, "centre_eV": -1.46, "lower_mark_eV": -3.5, "upper_mark_eV": -0.4}, "Rh 4d": {"electrons_per_atom": 8.3, "centre_eV": -3.37, "lower_mark_eV": -4.5, "upper_mark_eV": -1.9}}, "states_at_the_fermi_level_per_eV_per_atom": 0.78, "mean_states_per_eV_per_atom_in_ranges_from_the_fermi_level": {"−1.5 to 0 eV": 0.73, "−0.3 to 0 eV": 0.64, "0 to 0.3 eV": 1.09, "0 to 1.5 eV": 1.32}, "shares_at_the_fermi_level_percent": {"Zr 4d": 36, "Ti 3d": 29, "Rh 4d": 24, "the rest": 12}, "states_at_the_fermi_level_per_eV_per_atom_of_its_element": {"Zr 4d": 0.74, "Ti 3d": 0.89, "Rh 4d": 0.5}}, "structure": {"cell": {"a": 3.367, "b": 4.466, "c": 18.617}, "sites": [["Zr", "2a", 0, 0, 0], ["Zr", "4j", 0.5, 0, 0.3753], ["Ti", "4i", 0, 0, 0.2419], ["Rh", "2c", 0.5, 0.5, 0], ["Rh", "4j", 0.5, 0, 0.1243]], "relaxed_in": "r²SCAN", "starting_structure": "a calculated one from the Alexandria database"}, "ground_state": {"method": "r²SCAN", "program": "our DFT code", "energy_above_hull_meV_per_atom": 94, "magnetic_order": "ferromagnetic", "kind_of_order_is_decided_in_this_method": false}, "notes_on_the_results": {"notes": ["Within 1.5 eV of the Fermi level the density of states, per eV and atom and averaged over about 0.1 eV, is highest (1.60) at +1.15 eV. Within 1.5 eV of the Fermi level it is lowest (0.55) at the lower end of that range.", "The remaining notes are on the crystal's structure and ground state.", "The magnetic order is undecided, since the lowest states are too close to rank with confidence."]}, "run_times": {"this_property": ["Our DFT code, r²SCAN single point with density of states (8 atoms, 11×11×11 k-mesh, 20×20×20 k-mesh for the density of states, spin-polarised): 5.6 min on 16 vCPUs (Intel Xeon)."]}}